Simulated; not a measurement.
{"formula": "Ti3O5", "space_group": "C2/m", "property": "orbital make-up of the electronic states", "method": {"name": "r²SCAN+U (U = 1.4 eV on Ti), with Löwdin's projections of the states", "program": "our DFT code", "known_error": "In our tests on eleven compounds of Cr to Ni, VASP's U, which acts on other orbitals than our DFT code's, gave the d states 1 to 9 points more of the valence edge, in one made the lowest empty state another band's, and moved the d states' centre up by up to 0.4 eV and the anion's p down by up to 0.6 in the five where those were compared, while another choice of orbitals often changes a share by 10 to 60% of itself."}, "notes": ["Our DFT code projects the states on free atoms' orbitals, made orthogonal by Löwdin's method, and our own script averages over energy, so counts and shares are approximate.", "A shell's centre is the mean energy of the middle 80% of its filled states, over all its element's atoms, and its marks are the means around their 10% and 90% points. Its count includes its share of the bonds, so a formally empty shell has one too.", "What a shell has below the lowest energy that is counted, as in the 2s bands of N, O and F, is left out, so its count can be short.", "Energies are from the valence-band top, and states are counted down to −12 eV. A shell may have gaps between its marks, so its centre is a mean and needn't be a level. Weight in a distant band can pull a mark far out, and the centre too.", "The U lowers the filled states of the shell that it acts on and raises the empty ones, so these figures depend on its size.", "The shares of the highest filled and the lowest empty state are means over any states that are degenerate with them. Those within 0.3 eV can differ, since a flatter band nearby can outweigh that state.", "The rest of the states lies in shells that aren't named, such as most elements' outer s, or in no orbital, as between the atoms. Most metals' empty p shells aren't projected on, so their neighbours' counts and shares take in part of that weight.", "The remaining notes are on the crystal's structure and ground state.", "A real form can lie above another if it is made at high pressure or temperature. DFT can also misrank two forms, as r²SCAN puts rutile above anatase, and hcp Co above bcc.", "r²SCAN+U can choose the wrong magnetic order, or give one to a crystal that really has none.", "A U can give moments to a compound with one d electron that really has none, as it does the metal SrVO₃, and VO₂, whose ions really pair."], "caution": "The crystal's structure or ground state is in some doubt; see the notes after the results.", "values": {"filled_shells": {"Ti 3d": {"electrons_per_atom": 2.1, "centre_eV": -4.5, "lower_mark_eV": -7.0, "upper_mark_eV": -0.3}, "O 2p": {"electrons_per_atom": 5.0, "centre_eV": -5.24, "lower_mark_eV": -6.9, "upper_mark_eV": -3.6}}, "shares_within_0.3_eV_of_the_valence_band_top_percent": {"Ti 3d": 85, "O 2p": 14, "the rest": 2}, "shares_within_0.3_eV_of_the_conduction_band_bottom_percent": {"Ti 3d": 91, "O 2p": 8, "the rest": 1}, "shares_of_the_highest_filled_state_percent": {"Ti 3d": 84, "O 2p": 14, "the rest": 2}, "shares_of_the_lowest_empty_state_percent": {"Ti 3d": 95, "O 2p": 5}}, "structure": {"cell": {"a": 9.949, "b": 3.808, "c": 9.506, "beta": 91.58}, "sites": [["Ti", "4i", 0.0605, 0, 0.3579], ["Ti", "4i", 0.1336, 0, 0.0479], ["Ti", "4i", 0.2144, 0, 0.7318], ["O", "4i", 0.0465, 0, 0.8462], ["O", "4i", 0.1249, 0, 0.5631], ["O", "4i", 0.2467, 0, 0.2435], ["O", "4i", 0.3187, 0, 0.9384], ["O", "4i", 0.3991, 0, 0.6583]], "relaxed_in": "r²SCAN+U (U = 1.4 eV on Ti)", "starting_structure": "a measured one from the Crystallography Open Database"}, "ground_state": {"method": "r²SCAN+U", "program": "our DFT code", "energy_above_hull_meV_per_atom": 16, "magnetic_order": "antiferromagnetic"}, "notes_on_the_results": {"notes": ["The remaining notes are on the crystal's structure and ground state.", "The crystal lies 16 meV per atom above another structure of this formula, one from the Materials Project in space group C2/m too but with its atoms arranged differently.", "The electrons with a U may settle in several states, and this is the lowest that a search found in this cell."]}, "run_times": {"this_property": ["Our DFT code, r²SCAN+U single point with density of states (16 atoms, 192 k-points, 1,536-point k-mesh for the density of states, spin-polarised): 3.0 min on 16 vCPUs (Intel Xeon)."]}}